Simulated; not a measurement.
{"material": "amorphous SiO₂/largely crystalline HfO₂ with an oxide layer of 75% Tb and 25% Sc", "family": "dipole layers between amorphous silica and largely crystalline hafnia", "design": {"dopant": "Sc", "codopant": "Tb", "share": 75}, "added_cations_1e14_per_cm2": {"Sc": 1.81, "Tb": 5.44}, "method": "Learned potentials made this structure. NEP89 quenched the two films, and PET-MAD relaxed them, and then, with every mass set to 25 u, melted the middle of the stack at 5000 K, held it at 3200 K for 4.5 ps, cooled it to 1400 K in 9 ps and then to 100 K, and relaxed it. r²SCAN in our DFT code at 500 eV (PAW, Γ point, dipole correction) then relaxed it for up to 12 steps, towards 0.12 eV/Å. Atoms tagged 0 stayed where the potentials put them, and those tagged 2 moved as one body. The undoped stacks' and crystalline oxides' values were calculated beforehand in our DFT code, with the same PAW files. A threshold shift is the vacuum step of a blank, which is the same stack with a layer of HfO₂, less this stack's. The learned potential is poor for open 4f shells, so it melted Y in place of Tb, and only the DFT relaxation tells the two apart. There Tb is trivalent, with its 4f electrons held in the core, so their levels are left out of the gap.", "check_against_measurements": "This method missed its check: for six elements, differences between mean shifts were 0.32 V off, where 0.25 was allowed and predicting no change gives 0.44. That supports a large change's direction, and not its size. The other quantities are unchecked. Measured with Sc alone, in other stacks: −0.05 V for a whole film of its oxide, with fixed charge taken out (Adachi et al., ECS Transactions 11(4), 157, 2007). No measured shift was compared for Tb.", "limits": "There is no silicon channel, gate metal or fixed charge, and the layer was put at the interface by hand. The potentials have no explicit long-range electrostatics. PET-MAD's energies favour large dipoles more than r²SCAN's do, so it probably exaggerates differences between layers. The slab's free faces can set its gap. The melt's height is fixed by an assumed volume for each oxide, which the added thickness mostly repeats.", "note": "This is one small glass. Its step scatters from glass to glass by 0.6 to 1.2 V, depending on the layer, so only the mean of many is a prediction. A state's shares are as our DFT code divides it among the atoms, and another division would give other shares.", "caution": "Some of these results are doubtful; see the notes after them.", "zero_of_the_shifts": "The blank only adds HfO₂ to HfO₂, which should shift nothing, yet its vacuum step lies 0.26 ± 0.05 V from that of the stack with no layer, for an unknown cause. So the zero of these shifts is unsure by about that much, and those from the blank were mostly more negative than the measured ones. This layer's mean shift is negative from the blank and positive from the stack with no layer, so the calculation doesn't show which way it moves a threshold.", "threshold_shift_of_all_cells_V": {"mean": -0.254, "standard_error": 0.078, "cells": 127, "mean_from_the_stack_with_no_layer": 0.014}, "r2SCAN": {"vacuum_step_hafnia_less_silica_eV": -0.625, "slab_gap_eV": 4.161, "highest_filled_state_shares": {"O": 0.95, "Si": 0.0, "Hf": 0.04, "Sc": 0.01, "Tb": 0.01}, "lowest_empty_state_shares": {"O": 0.65, "Si": 0.16, "Hf": 0.03, "Sc": 0.03, "Tb": 0.13}, "threshold_shift_V": -1.378, "largest_force_left_eV_per_angstrom": 0.108, "dopants": {"Sc": {"effective_coordination_number": 5.73, "oxygen_bond_angstrom": 2.113, "share_of_its_oxygens_on_Si": 0.33, "share_of_its_oxygens_on_Hf": 0.67}, "Tb": {"effective_coordination_number": 5.43, "oxygen_bond_angstrom": 2.265, "share_of_its_oxygens_on_Si": 0.56, "share_of_its_oxygens_on_Hf": 0.44}}, "Si_O_Si_bridges": 42, "oxygens_on_one_Si": 12, "O_O_bonds": 0}, "structure_from_the_learned_potentials": {"cell_angstrom": [10.5, 10.5, 30.0], "elements": "O O Si O Si Si Si O O O O Si O O O O O O O Si O Si O Si O Si Si O O Si O Si O O O O O Si O O Si O Si Si O O Si O O O O Si Si O O O Si O Si O O O O O O O O Si O Si Si O Hf O O Hf O Hf O O Hf O Hf O O O O O Hf Hf O O Hf O O O O Hf O O Hf O O O O O O O Hf Hf O O O O Hf O Hf O Hf Hf O O Hf Hf Hf O O Hf O O Hf O Hf O O O O Hf O Hf O O O O O O Sc O O Tb Tb O Tb O O O Tb O O O Tb O Sc Tb", "tags": "01110001101101101001010101101101101111000100010111111011000110001001110122111111122221211221121121211211112212212122222112221121222221112211212111111111111111111111", "positions_angstrom": [[1.367, 3.552, 9.333], [3.262, 5.17, 10.71], [6.706, 5.114, 9.869], [4.274, 6.556, 12.907], [2.68, 0.043, 7.538], [1.785, 3.06, 7.836], [7.221, 2.867, 6.221], [3.277, 10.473, 11.93], [8.853, 8.884, 11.216], [1.906, 1.447, 7.769], [6.406, 10.124, 11.686], [6.017, 0.642, 12.913], [5.672, 4.278, 8.924], [10.139, 8.626, 15.072], [5.306, 10.167, 14.052], [3.459, 10.0, 8.884], [0.374, 0.99, 15.72], [0.466, 3.497, 6.911], [2.461, 7.602, 8.863], [0.812, 1.808, 14.368], [6.526, 1.433, 5.82], [0.76, 8.177, 13.999], [8.234, 2.994, 7.574], [7.791, 10.031, 10.78], [9.153, 5.465, 6.844], [5.195, 0.096, 15.715], [8.013, 4.399, 12.484], [6.089, 9.77, 7.054], [9.008, 3.132, 12.493], [3.27, 1.492, 12.395], [8.081, 5.749, 9.162], [10.465, 8.605, 11.073], [0.916, 4.597, 11.718], [5.876, 3.805, 6.434], [10.151, 1.064, 13.352], [0.2, 7.001, 10.963], [5.743, 6.188, 10.633], [2.091, 4.007, 10.76], [10.291, 7.312, 8.157], [7.688, 7.738, 7.632], [4.943, 3.433, 7.745], [7.528, 1.107, 13.432], [8.811, 6.591, 7.964], [9.366, 3.856, 6.691], [3.839, 0.305, 6.39], [3.8, 7.899, 10.934], [5.399, 0.698, 6.786], [2.756, 2.66, 11.383], [9.011, 5.661, 12.412], [4.119, 1.176, 16.162], [0.678, 8.991, 12.514], [0.093, 5.912, 12.179], [7.068, 4.548, 15.444], [5.242, 8.067, 8.844], [4.917, 1.809, 12.684], [9.954, 4.089, 18.952], [3.756, 8.474, 9.415], [8.5, 3.417, 5.302], [6.584, 8.789, 8.221], [0.339, 1.553, 18.757], [0.659, 6.608, 13.531], [1.533, 9.385, 7.241], [3.312, 3.668, 7.534], [7.314, 9.8, 9.27], [7.098, 4.396, 13.804], [0.505, 9.265, 9.634], [5.182, 1.82, 7.977], [8.859, 1.57, 12.523], [7.195, 4.191, 11.103], [4.286, 6.289, 11.345], [1.046, 8.33, 8.42], [8.603, 0.92, 11.063], [8.438, 9.59, 23.164], [4.94, 0.526, 24.691], [6.87, 3.918, 18.927], [1.504, 10.478, 19.234], [3.056, 6.045, 19.293], [4.978, 5.375, 19.136], [6.53, 9.201, 18.99], [5.015, 9.311, 21.11], [10.4, 2.598, 20.476], [10.186, 5.458, 22.882], [1.434, 4.339, 23.168], [3.188, 0.202, 22.879], [3.187, 5.449, 22.873], [4.716, 6.462, 17.397], [10.188, 0.207, 22.871], [4.093, 3.552, 18.698], [1.164, 5.449, 18.818], [6.688, 6.925, 24.264], [1.436, 0.524, 24.692], [4.952, 6.788, 20.704], [4.871, 10.493, 19.515], [1.434, 2.966, 24.642], [1.543, 1.471, 20.916], [10.062, 9.401, 19.139], [4.933, 2.968, 24.646], [8.391, 5.301, 19.532], [3.186, 2.924, 22.686], [4.953, 9.112, 16.331], [6.69, 2.644, 20.564], [8.435, 5.778, 24.698], [3.226, 1.087, 19.01], [1.515, 4.011, 20.708], [1.173, 6.766, 20.598], [1.462, 9.253, 20.959], [10.187, 8.181, 22.685], [6.687, 8.179, 22.681], [6.669, 7.918, 20.633], [10.188, 6.928, 24.27], [4.938, 5.776, 24.687], [6.83, 6.523, 18.989], [10.188, 2.931, 22.684], [8.375, 4.021, 21.084], [3.188, 6.923, 24.261], [3.188, 8.175, 22.677], [10.189, 1.674, 24.266], [6.689, 0.206, 22.874], [6.688, 1.672, 24.269], [3.242, 2.677, 20.487], [8.304, 9.336, 20.97], [8.439, 0.524, 24.692], [1.437, 9.589, 23.163], [3.188, 1.672, 24.27], [10.062, 7.974, 20.607], [4.996, 4.071, 21.005], [8.437, 8.22, 24.638], [3.051, 7.661, 20.625], [4.937, 8.217, 24.635], [8.44, 2.966, 24.64], [4.937, 4.335, 23.167], [6.688, 5.454, 22.876], [8.438, 4.341, 23.17], [1.44, 9.42, 17.466], [1.692, 3.969, 17.512], [8.404, 6.75, 20.983], [1.44, 8.218, 24.636], [4.939, 9.589, 23.163], [4.944, 1.497, 20.899], [8.268, 10.464, 18.982], [1.44, 5.777, 24.693], [8.52, 1.541, 20.35], [6.682, 2.927, 22.689], [9.792, 6.713, 18.822], [8.435, 9.07, 17.118], [6.423, 1.239, 18.881], [6.922, 2.388, 17.206], [5.725, 3.758, 16.055], [8.238, 3.602, 16.154], [6.568, 7.66, 17.076], [3.738, 8.702, 13.066], [0.65, 3.311, 14.849], [3.552, 3.209, 16.658], [3.421, 8.93, 19.08], [2.314, 1.591, 13.738], [2.259, 8.404, 14.62], [10.325, 2.886, 16.931], [7.259, 6.074, 15.861], [6.67, 0.684, 15.974], [1.276, 6.721, 17.22], [3.05, 7.963, 16.973], [8.653, 1.277, 17.425], [10.374, 8.205, 17.282], [8.878, 0.025, 15.548]]}, "structure_after_r2SCAN": {"cell_angstrom": [10.5, 10.5, 30.0], "elements": "O O Si O Si Si Si O O O O Si O O O O O O O Si O Si O Si O Si Si O O Si O Si O O O O O Si O O Si O Si Si O O Si O O O O Si Si O O O Si O Si O O O O O O O O Si O Si Si O Hf O O Hf O Hf O O Hf O Hf O O O O O Hf Hf O O Hf O O O O Hf O O Hf O O O O O O O Hf Hf O O O O Hf O Hf O Hf Hf O O Hf Hf Hf O O Hf O O Hf O Hf O O O O Hf O Hf O O O O O O Sc O O Tb Tb O Tb O O O Tb O O O Tb O Sc Tb", "tags": "01110001101101101001010101101101101111000100010111111011000110001001110122111111122221211221121121211211112212212122222112221121222221112211212111111111111111111111", "positions_angstrom": [[1.367, 3.552, 9.333], [3.309, 5.117, 10.698], [6.722, 5.095, 9.861], [4.322, 6.528, 12.89], [2.68, 0.043, 7.538], [1.785, 3.06, 7.836], [7.221, 2.867, 6.221], [3.445, 10.385, 11.687], [8.899, 8.859, 11.217], [1.906, 1.447, 7.769], [6.491, 10.057, 11.68], [6.088, 0.634, 12.842], [5.672, 4.278, 8.924], [10.184, 8.549, 14.976], [5.353, 10.176, 13.963], [3.459, 10.0, 8.884], [0.459, 0.859, 15.582], [0.466, 3.497, 6.911], [2.461, 7.602, 8.863], [0.96, 1.647, 14.245], [6.526, 1.433, 5.82], [0.828, 8.109, 13.938], [8.234, 2.994, 7.574], [7.849, 10.006, 10.759], [9.153, 5.465, 6.844], [5.247, 0.049, 15.628], [8.076, 4.36, 12.4], [6.089, 9.77, 7.054], [9.098, 3.118, 12.418], [3.362, 1.378, 12.23], [8.081, 5.749, 9.162], [10.506, 8.57, 11.058], [0.96, 4.558, 11.696], [5.876, 3.805, 6.434], [10.231, 1.019, 13.227], [0.242, 6.971, 10.909], [5.779, 6.167, 10.638], [2.13, 3.968, 10.747], [10.291, 7.312, 8.157], [7.688, 7.738, 7.632], [4.943, 3.433, 7.745], [7.591, 1.123, 13.354], [8.811, 6.591, 7.964], [9.366, 3.856, 6.691], [3.839, 0.305, 6.39], [3.805, 7.839, 10.912], [5.399, 0.698, 6.786], [2.783, 2.594, 11.311], [9.044, 5.64, 12.321], [4.178, 1.151, 16.029], [0.769, 8.945, 12.466], [0.131, 5.874, 12.118], [7.208, 4.47, 15.34], [5.242, 8.067, 8.844], [4.984, 1.776, 12.531], [10.06, 3.991, 18.808], [3.756, 8.474, 9.415], [8.5, 3.417, 5.302], [6.584, 8.789, 8.221], [0.474, 1.462, 18.59], [0.707, 6.548, 13.467], [1.533, 9.385, 7.241], [3.312, 3.668, 7.534], [7.314, 9.8, 9.27], [7.146, 4.346, 13.699], [0.505, 9.265, 9.634], [5.182, 1.82, 7.977], [8.932, 1.557, 12.446], [7.236, 4.126, 11.04], [4.312, 6.25, 11.332], [1.046, 8.33, 8.42], [8.65, 0.907, 10.988], [8.545, 9.441, 23.0], [5.047, 0.376, 24.527], [6.984, 3.791, 18.766], [1.603, 10.369, 19.082], [3.155, 5.992, 19.062], [5.07, 5.255, 18.975], [6.614, 9.075, 18.839], [5.104, 9.164, 20.947], [10.51, 2.48, 20.316], [10.292, 5.309, 22.719], [1.54, 4.19, 23.004], [3.295, 0.053, 22.716], [3.293, 5.3, 22.709], [4.84, 6.288, 17.192], [10.295, 0.058, 22.708], [4.191, 3.44, 18.522], [1.248, 5.358, 18.667], [6.794, 6.776, 24.101], [1.542, 0.375, 24.529], [5.042, 6.648, 20.543], [4.973, 10.377, 19.375], [1.54, 2.817, 24.478], [1.63, 1.341, 20.774], [10.167, 9.307, 19.001], [5.039, 2.818, 24.482], [8.489, 5.186, 19.384], [3.292, 2.774, 22.522], [4.999, 9.048, 16.191], [6.796, 2.517, 20.414], [8.542, 5.628, 24.535], [3.332, 0.963, 18.881], [1.646, 3.887, 20.532], [1.275, 6.638, 20.444], [1.573, 9.119, 20.797], [10.293, 8.031, 22.522], [6.793, 8.03, 22.518], [6.761, 7.782, 20.479], [10.294, 6.779, 24.106], [5.044, 5.627, 24.524], [6.92, 6.402, 18.833], [10.295, 2.782, 22.521], [8.472, 3.894, 20.92], [3.295, 6.773, 24.097], [3.294, 8.026, 22.513], [10.295, 1.525, 24.102], [6.795, 0.057, 22.71], [6.795, 1.523, 24.106], [3.345, 2.546, 20.325], [8.393, 9.202, 20.796], [8.545, 0.375, 24.528], [1.544, 9.44, 23.0], [3.294, 1.523, 24.106], [10.162, 7.851, 20.449], [5.103, 3.937, 20.827], [8.543, 8.07, 24.474], [3.155, 7.548, 20.465], [5.043, 8.068, 24.471], [8.546, 2.817, 24.476], [5.043, 4.185, 23.003], [6.795, 5.304, 22.712], [8.544, 4.192, 23.006], [1.528, 9.305, 17.324], [1.799, 3.9, 17.38], [8.502, 6.62, 20.836], [1.546, 8.069, 24.472], [5.045, 9.439, 23.0], [5.051, 1.366, 20.754], [8.358, 10.338, 18.84], [1.546, 5.628, 24.53], [8.641, 1.423, 20.189], [6.789, 2.778, 22.525], [9.871, 6.62, 18.678], [8.515, 9.005, 17.006], [6.534, 1.121, 18.746], [7.039, 2.312, 17.104], [5.871, 3.701, 15.954], [8.376, 3.489, 15.982], [6.651, 7.57, 16.93], [3.81, 8.689, 13.04], [0.957, 3.161, 14.726], [3.649, 3.228, 16.447], [3.53, 8.818, 18.923], [2.415, 1.307, 13.572], [2.318, 8.324, 14.556], [10.458, 2.791, 16.783], [7.452, 5.991, 15.745], [6.73, 0.604, 15.893], [1.318, 6.612, 17.048], [3.133, 7.811, 16.876], [8.76, 1.194, 17.293], [10.447, 8.113, 17.15], [8.933, -0.044, 15.422]]}, "notes_on_the_results": {"known_limit": "Where our DFT code holds a lanthanide's 4f shell in the core, it uses pslibrary's PAW files with an added f projector. That projector was set by agreement with VASP, so a repeat in VASP isn't wholly independent. "}, "run_times": ["melt and quench of 2 cells with the learned potential PET-MAD, 64 runs (164 atoms): 1,965 to 4,419 s each on 4 vCPUs (AMD EPYC, Intel Xeon).", "r²SCAN relaxation in our DFT code, 128 runs (164 atoms): 109 to 863 s each on 16 vCPUs (AMD EPYC, Intel Xeon).", "HSE06 single point in our DFT code, 4 runs (164 atoms): 542 to 845 s each on 16 vCPUs (AMD EPYC, Intel Xeon)."]}